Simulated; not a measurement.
{"formula": "La3NbO7", "space_group": "C222_1", "property": "relaxed structure and formation energy", "method": {"name": "r²SCAN", "program": "dft", "known_error": "On oxides and halides in our tests, it missed measured formation enthalpies by 0.07 eV per atom and volumes by 1% on average. Its competing phases and elements may have used one too. Put on one zero, their energies agreed within 0.13 meV per atom in nine of ten, but about one magnetic run in fifty ended in another state."}, "notes": ["The hull is built from a list of measured and predicted phases of these elements, in the same method. Most of those were relaxed by a learned potential and then loosely by DFT, which in a few left the potential's cell as it was.", "In our tests the cohesive energies of 22 transition metals missed by 0.4 eV per atom on average, and a compound carries its elements' errors in proportion.", "A label such as La1 counts that element's sites, in the structure's order.", "The formation energy is relative to double hcp La, bcc Nb and O₂ molecules.", "In a wide-gap oxide of Ti, V, Nb, Ta, Mo or W, the gap in r²SCAN is typically 0 to 15% below the measured edge of absorption, by our tests."], "caution": "Some of these results are doubtful; see the notes after them.", "values": {"formation_energy_eV_per_atom": -3.569, "energy_above_hull_meV_per_atom": 8, "cohesive_energy_eV_per_atom": 7.03, "band_gap_eV": 3.5, "gap_is_direct": false, "least_direct_gap_eV": 3.65, "density_g_per_cm3": 6.14, "volume_Å3_per_atom": 15.28, "magnetic_order": "none", "dimensions_of_bonding": 3, "is_polar": false, "nearest_neighbours_Å": {"Nb–O": 1.95, "La–O": 2.34}, "neighbours": {"La1": "8 O (6 at 2.42 to 2.58 and 2 at 3.00 Å) [distorted LaO₈ cube]", "La2": "7 O at 2.34 to 2.70 Å", "Nb": "6 O (2 at 1.95, 2 at 2.03 and 2 at 2.04 Å) [NbO₆ octahedron, angles 82 to 96°]", "O1 and O3": "4 La at 2.34 to 2.46 Å", "O2": "2 Nb at 2.04 Å (147° apart) and 2 La at 2.70 Å", "O4": "1 Nb at 1.95 Å and 3 La (1 at 2.46, 1 at 2.53 and 1 at 3.00 Å)", "O5": "1 Nb at 2.03 Å and 3 La (1 at 2.44, 1 at 2.52 and 1 at 2.58 Å)"}, "shortest_distances_of_other_pairs_Å": {"La–La": 3.64, "La–Nb": 3.68, "Nb–Nb": 3.91}, "lowest_mixture_of_other_formulas": [{"formula": "LaNbO4", "space_group": "C2/c", "share_of_atoms": 0.545, "formation_energy_eV_per_atom": -3.424, "structure_is_from": "the Materials Project"}, {"formula": "La2O3", "space_group": "P-3m1", "share_of_atoms": 0.455, "formation_energy_eV_per_atom": -3.683, "structure_is_from": "the Materials Project"}], "energy_above_that_mixture_meV_per_atom": -28}, "measured": ["Measured on La3NbO7 (phase not stated): band gap 3.9 eV (powder).", "Measured on La3NbO7 (Cmcm): volume 15.01 Å³/atom (diffraction)."], "structure": {"cell": {"a": 7.774, "b": 11.052, "c": 7.824}, "sites": [["La", "4a", 0.0198, 0, 0], ["La", "8c", 0.2339, 0.2672, 0.7556], ["Nb", "4a", 0.5009, 0, 0], ["O", "4b", 0, 0.1285, 0.25], ["O", "4b", 0, 0.552, 0.25], ["O", "4b", 0, 0.8655, 0.25], ["O", "8c", 0.1779, 0.3772, 0.0333], ["O", "8c", 0.1963, 0.38, 0.478]], "relaxed_in": "r²SCAN", "before_relaxation": {"source": "a calculated one from the Alexandria database", "space_group": "C222_1", "cell": {"a": 7.871, "b": 11.099, "c": 7.858}, "sites": [["La", "4a", 0.0293, 0, 0], ["La", "8c", 0.2342, 0.2675, 0.7584], ["Nb", "4a", 0.501, 0, 0], ["O", "4b", 0, 0.1278, 0.25], ["O", "4b", 0, 0.5551, 0.25], ["O", "4b", 0, 0.8629, 0.25], ["O", "8c", 0.1732, 0.3751, 0.038], ["O", "8c", 0.201, 0.3794, 0.4796]]}}, "notes_on_the_results": {"notes": ["A learned potential took the relaxation's first steps, and DFT finished it. Its relaxation looked for no distortion of lower symmetry, except any that an order of spins or orbitals brings. A separate calculation of its harmonic phonons, in the same method, gave an imaginary mode. That may mean that the crystal would distort at 0 K. These values are for the structure as given.", "Through its 8 O, La1 shares edges with 10 La and 2 Nb. Through its 7 O, La2 shares edges with 7 La and 2 Nb, and corners with 1 La and 2 Nb. Through its 6 O, Nb shares edges with 6 La, and corners with 4 La and 2 Nb (Nb–O–Nb 147°).", "The crystal lies 8 meV per atom above another structure of this formula, a measured one (COD 1001651) in space group Pnma. That structure has a formation energy of −3.578 eV per atom and 15.1 Å³ per atom, and is listed with 44 atoms in its primitive cell. On its own mesh of k-points, that structure's gap is 3.5 eV in r²SCAN.", "The relaxed crystal is itself among the listed phases, one built by analogy with a form of Sm₃NbO₇.", "No moments survive from a start with parallel spins.", "The band gap is indirect, from a point near k = (0, 0.78, 0) to Γ. The least direct gap lies at a point near k = (0.09, 0.32, 0). Here k is in the reciprocal axes of the conventional cell."]}, "run_times": {"relaxation_and_ground_state": ["The learned potential PET-MAD, first guess at the structure, which DFT may not use (22 atoms): 17 s on 4 vCPUs (AMD EPYC).", "r²SCAN single point, 2 runs (22 atoms): 31 s (36 k-points, spin-polarised) and 35 s (128 k-points) on 4 vCPUs (AMD EPYC).", "r²SCAN relaxation (22 atoms, 36 k-points, 6 steps): 8 s on 16 vCPUs (AMD EPYC).", "r²SCAN single point with band energies, 2 runs (22 atoms, 36 k-points): 17 s (bands at 55 k-points) and 17 s (bands at 28 k-points) on 16 vCPUs (AMD EPYC).", "r²SCAN single point with band energies, 2 runs (22 atoms, 36 k-points, bands at 10 k-points): 22 to 23 s each on 4 vCPUs (AMD EPYC).", "Together these used 20 vCPU-minutes."]}}